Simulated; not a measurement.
{"formula": "SrF2", "space_group": "Fm-3m", "property": "the elastic constants, and the bulk, shear and Young's moduli", "method": {"name": "small strains, starting from the crystal as relaxed in PBE", "program": "our DFT code", "run_in": "PBE", "as_run": ["Our DFT code strained the relaxed crystal, in PBE."], "in_general": "The cell is strained slightly along each independent direction, its atoms are relaxed, and the elastic constants are read from the stresses, in the ground state's own method and magnetic order. The moduli are Hill's means for a dense polycrystal at 0 K. They say how a perfect crystal gives at first, and nothing of when it yields or breaks. Our DFT code, VASP or ABINIT gives the forces and stresses, and our own scripts fit the constants to them. Outside our DFT code they also relax the atoms, and they correct VASP's stress for its cutoff."}, "notes": ["Our DFT code strained the relaxed crystal, in PBE."], "structure": {"cell": {"a": 5.857}, "sites": [["Sr", "4a", 0, 0, 0], ["F", "8c", 0.25, 0.25, 0.25]], "relaxed_in": "PBE", "starting_structure": "a measured one from the Crystallography Open Database"}, "values": {"bulk_modulus_in_GPa": 65, "shear_modulus_in_GPa": 32, "Young's_modulus_in_GPa": 82}, "notes_on_the_results": {"notes": ["Elastic constants in GPa (atoms relaxed under strains of about 1%): C₁₁ = 116, C₁₂ = 39.1, C₄₄ = 28.0.", "A polycrystal, by Hill's mean: bulk modulus 64.6 GPa, shear modulus 31.7 GPa, Young's modulus 81.8 GPa, Poisson's ratio 0.29."]}, "run_times": {"this_calculation": ["Our DFT code, PBE relaxation in a fixed cell for the elastic constants, 2 runs (3 atoms, 7×7×7 k-mesh, 3 steps): 6 s each on 4 vCPUs (Intel Xeon)."]}}